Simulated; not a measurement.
{"formula": "LiCoBr3", "space_group": "Ama2", "property": "refractive index and optical absorption", "method": {"name": "r²SCAN+U+rVV10 by independent particles, moved to HSE06's gap, without excitons, local fields, phonons or spin–orbit coupling", "program": "dft", "known_error": "We have no test on magnets, and in our tests on 54 other crystals with direct gaps over 1.2 eV, it missed the refractive index measured below the gap by 3% on average."}, "notes": ["In a magnet one shift for all transitions is crude, and those within an ion's own shell, which colour many such crystals, are missing. Local fields would lower the index and the absorption most for light polarised perpendicular to its layers. In our tests on four layered semiconductors, that index less the one within the layers was 0.2 to 0.6 too high, so a large birefringence may be half the real one, and a small one many times too small or of the wrong sign.", "The onsets share the error of HSE06's gap. In our tests on 44 magnetic insulators of 3d metals, HSE06 missed the measured gap, mostly an edge of absorption, by 0.7 eV on average, and was usually too wide.", "The remaining notes are on the crystal's structure and ground state.", "In our tests on five chlorides and bromides, the gap in r²SCAN with a U was up to 1.5 eV too narrow.", "r²SCAN+U+rVV10 can choose the wrong magnetic order, or give one to a crystal that really has none."], "caution": "Some of these results are doubtful; see the notes after them.", "values": {"refractive_index_at_long_wavelengths": 1.79, "electronic_permittivity": 3.22, "refractive_index_at_589_nm": 1.83, "refractive_index_at_589_nm_by_polarisation": {"along a": 1.83, "along b": 1.81, "along c": 1.86}, "birefringence_at_long_wavelengths": 0.048, "birefringence_at_589_nm": 0.056, "abbe_number": 27, "onset_of_direct_absorption_at_1_per_μm_eV": 4.06, "onset_above_band_gap_eV": 0.15, "onset_of_direct_absorption_at_10_per_μm_eV": 4.36, "direct_absorption_at_589_nm_per_μm": 0, "efficiency_of_an_ideal_solar_cell_0.5_μm_thick_by_direct_absorption_percent": 0.0}, "structure": {"cell": {"a": 3.915, "b": 21.849, "c": 6.439}, "sites": [["Li", "4b", 0.25, 0.178, 0], ["Co", "4b", 0.25, 0.3745, 0.057], ["Br", "4b", 0.25, 0.0731, 0.698], ["Br", "4b", 0.25, 0.2769, 0.2346], ["Br", "4b", 0.25, 0.3814, 0.6887]], "relaxed_in": "r²SCAN+U+rVV10 (U = 2.3 eV on Co)", "starting_structure": "a calculated one from the Alexandria database"}, "ground_state": {"method": "r²SCAN+U+rVV10", "program": "dft", "energy_above_hull_meV_per_atom": 51, "magnetic_order": "antiferromagnetic"}, "notes_on_the_results": {"notes": ["Every transition is moved up by 0.97 eV, which makes the least direct gap 3.91 eV, as in HSE06. That is also its band gap.", "The transition across r²SCAN+U+rVV10's least direct gap is forbidden or nearly so: its Kane energy 2|p|²/m is under 0.01 eV. The first transition at that point whose mean Kane energy is 1 eV or more lies 2.74 eV higher.", "Some polarisation reaches 1 per μm at 4.03 eV, and at 4.17 eV all of them do, a spread of 0.13 eV. By axis, it is first reached at 4.03 eV along a, 4.17 eV along b and 4.07 eV along c.", "Up to 11 eV, the mean ε₂, smoothed by 0.1 eV, has peaks of 1.4 at 4.6 eV and 5.2 at 10.4 eV.", "The order of its spins splits polarisations that the given structure makes alike, so the spread of the onsets is unsure, and the birefringence may owe something to that order."]}, "run_times": {"this_property": ["HSE06 single point with band energies (20 atoms, 36 k-points, bands at 5 k-points, spin-polarised): 1.7 min on 32 vCPUs (Intel Xeon).", "r²SCAN+U+rVV10 single point with independent-particle optics (20 atoms, 72 k-points, 200 bands, k·p interpolation between the k-points, spin-polarised): 3.3 min on 16 vCPUs (Intel Xeon).", "r²SCAN+U+rVV10 single point with independent-particle optics (20 atoms, 72 k-points, 1 k-point for the optics, 62 empty bands, spin-polarised): 2.2 min on 16 vCPUs (AMD EPYC).", "Together these used 2.4 vCPU-hours."]}}